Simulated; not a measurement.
{"material": "Pt(111) on TiSi-ended Ti₅Si₃(0001) (Mn₅Si₃ structure)", "family": "metal films on ceramics with which they would react", "design": {"metal": "Pt(111)", "substrate": "Ti5Si3(0001):TiSi"}, "interface": "Pt(111) on TiSi-ended Ti₅Si₃(0001) (Mn₅Si₃ structure)", "metal_structure": "fcc", "model": "A clean film on a clean face, at 0 K. It is strained to a common cell with at least six of its atoms to a layer, and never to a smaller one or a multiple of that, even where the two lattices match, so it usually meets the face at many different sites. The work of adhesion is the work to part them, or twice the metal's surface energy if that is less. The contact angle follows from it by the Young–Dupré equation.", "method": "r²SCAN+rVV10 with PAW at 450 eV, in the DFT code. The learned potential PET-MAD searched for the face's reconstruction and the film's placing, and DFT relaxed the lowest that it found, with the ceramic's lower half held and the film's outer layers rigid. There is no dipole correction. Each material's crystal and surface energy, and an insulator's band edges, were calculated once beforehand, and aren't among this design's timed runs.", "check_against_measurements": {"summary": "This method failed its check. On 45 pairs that would react, changes in the work of adhesion were 1.3 J/m² from those of liquid drops, mostly read at second hand, where 0.45 was allowed and predicting none gives 0.94. Under half of the large changes had the right sign. The drops' works were divided by 0.78, for temperature. A real drop lies on the products of its reaction, while this film lies on the unreacted crystal. The angle was not scored, and the height and any barrier are unchecked.", "properties": {}}, "warnings": ["This face's ending names its highest atoms, or an ionic crystal's highest cation, which needn't make up its whole outer plane."], "work_of_adhesion_J_per_m2": 4.2, "work_to_part_J_per_m2": 4.95, "work_to_part_before_sides_relax_J_per_m2": 5.47, "work_to_part_by_PET_MAD_J_per_m2": 4.42, "given_back_as_sides_relax_J_per_m2": {"film": 0.41, "ceramic": 0.11}, "contact_angle_degrees": 0, "metal_surface_energy_J_per_m2": 2.1, "ceramic_surface_energy_mean_of_both_faces_J_per_m2": 2.35, "first_layer_above_highest_ceramic_atom_angstrom": 1.88, "first_layer_to_nearest_ceramic_atom": {"Pt–Ti": {"least_angstrom": 2.54, "mean_angstrom": 2.6, "film_atoms": 7, "film_atoms_near_the_least": 7, "near_means_within_angstrom": 0.35}, "Pt–Si": {"least_angstrom": 2.41, "mean_angstrom": 2.45, "film_atoms": 7, "film_atoms_near_the_least": 7, "near_means_within_angstrom": 0.35}}, "in_the_top_angstrom_of_a_cell_of_the_bare_face": "3 Si and 3 Ti", "area_angstrom2": 47.8, "film_principal_strains": [0.0119, 0.0119], "angle_as_laid_between_film_shortest_in_plane_bond_and_face_shortest_repeat_degrees": 19.1, "k_mesh": [4, 4, 1], "crystals": ["Ti₅Si₃ is indexed in P63/mcm, with a = 7.432 Å, c = 5.100 Å, as DFT relaxed it. It started from the Crystallography Open Database's entry 1541130, which PET-MAD relaxed first."], "structure_relaxed_by_PET_MAD": {"cell_angstrom": [[-3.716, -6.436, 0.0], [7.432, 0.0, 0.0], [0.0, 0.0, 28.783]], "elements": ["Ti", "Ti", "Ti", "Si", "Si", "Si", "Ti", "Ti", "Ti", "Ti", "Ti", "Si", "Si", "Si", "Ti", "Ti", "Ti", "Ti", "Ti", "Si", "Si", "Si", "Ti", "Ti", "Ti", "Ti", "Ti", "Si", "Si", "Si", "Ti", "Ti", "Pt", "Pt", "Pt", "Pt", "Pt", "Pt", "Pt", "Pt", "Pt", "Pt", "Pt", "Pt", "Pt", "Pt", "Pt", "Pt", "Pt", "Pt", "Pt", "Pt", "Pt", "Pt", "Pt", "Pt", "Pt", "Pt", "Pt", "Pt"], "positions_angstrom": [[1.823, -0.013, 14.352], [2.816, -4.849, 14.35], [-0.918, -1.569, 14.346], [4.481, 0.049, 14.441], [1.437, -2.584, 14.437], [-2.194, -3.904, 14.441], [3.718, -2.146, 13.373], [0.001, -4.289, 13.112], [5.561, 0.013, 11.932], [0.921, -1.625, 11.929], [-2.769, -4.826, 11.932], [2.919, -0.024, 11.876], [2.275, -3.896, 11.874], [-1.481, -2.518, 11.874], [-0.001, -4.291, 10.581], [3.715, -2.145, 10.615], [1.857, 0.0, 9.332], [2.787, -4.828, 9.332], [-0.929, -1.608, 9.332], [4.517, 0.0, 9.332], [1.457, -2.524, 9.332], [-2.259, -3.912, 9.332], [3.716, -2.145, 8.001], [0.001, -4.291, 8.001], [5.557, 0.0, 6.938], [0.937, -1.623, 6.937], [-2.778, -4.812, 6.937], [-0.793, -6.436, 6.653], [2.255, -3.905, 6.653], [-1.462, -2.532, 6.656], [-0.001, -4.29, 5.5], [3.716, -2.145, 5.5], [7.436, -4.292, 15.676], [6.93, -7.051, 16.436], [9.564, -6.212, 16.434], [4.706, -5.177, 16.434], [6.359, -9.784, 16.436], [1.58, -8.914, 16.431], [4.313, -7.923, 16.431], [5.87, -3.985, 18.711], [5.323, -6.72, 18.76], [7.958, -5.801, 18.714], [10.598, -4.907, 18.759], [4.769, -9.52, 18.714], [7.438, -8.582, 18.776], [2.675, -7.681, 18.757], [4.258, -3.675, 21.016], [3.728, -6.433, 21.016], [6.382, -5.514, 21.016], [9.036, -4.594, 21.016], [3.197, -9.192, 21.016], [5.851, -8.272, 21.016], [8.505, -7.353, 21.016], [7.444, -4.288, 23.283], [6.913, -7.046, 23.283], [9.567, -6.127, 23.283], [4.789, -5.207, 23.283], [6.382, -9.805, 23.283], [1.604, -8.885, 23.283], [4.259, -7.966, 23.283]]}, "structure_relaxed_by_DFT": {"cell_angstrom": [[-3.716, -6.436, 0.0], [7.432, 0.0, 0.0], [0.0, 0.0, 28.783]], "elements": ["Ti", "Ti", "Ti", "Si", "Si", "Si", "Ti", "Ti", "Ti", "Ti", "Ti", "Si", "Si", "Si", "Ti", "Ti", "Ti", "Ti", "Ti", "Si", "Si", "Si", "Ti", "Ti", "Ti", "Ti", "Ti", "Si", "Si", "Si", "Ti", "Ti", "Pt", "Pt", "Pt", "Pt", "Pt", "Pt", "Pt", "Pt", "Pt", "Pt", "Pt", "Pt", "Pt", "Pt", "Pt", "Pt", "Pt", "Pt", "Pt", "Pt", "Pt", "Pt", "Pt", "Pt", "Pt", "Pt", "Pt", "Pt"], "positions_angstrom": [[1.839, -0.005, 14.284], [2.804, -4.842, 14.284], [-0.919, -1.587, 14.281], [4.494, 0.035, 14.43], [1.442, -2.564, 14.43], [-2.213, -3.906, 14.431], [3.718, -2.145, 13.362], [0.001, -4.29, 13.108], [5.579, 0.018, 11.906], [0.914, -1.615, 11.905], [-2.772, -4.839, 11.906], [2.93, -0.019, 11.861], [2.269, -3.89, 11.862], [-1.48, -2.527, 11.861], [0.001, -4.29, 10.576], [3.716, -2.146, 10.618], [1.857, 0.0, 9.332], [2.787, -4.828, 9.332], [-0.929, -1.608, 9.332], [4.517, 0.0, 9.332], [1.457, -2.524, 9.332], [-2.259, -3.912, 9.332], [3.716, -2.145, 8.001], [0.001, -4.291, 8.001], [5.557, 0.0, 6.938], [0.937, -1.623, 6.937], [-2.778, -4.812, 6.937], [-0.793, -6.436, 6.653], [2.255, -3.905, 6.653], [-1.462, -2.532, 6.656], [-0.001, -4.29, 5.5], [3.716, -2.145, 5.5], [7.434, -4.291, 15.649], [6.928, -7.045, 16.419], [9.572, -6.199, 16.415], [4.714, -5.188, 16.414], [6.359, -9.788, 16.418], [1.587, -8.91, 16.417], [4.302, -7.922, 16.415], [5.878, -3.996, 18.657], [5.326, -6.733, 18.7], [7.964, -5.792, 18.66], [10.609, -4.902, 18.7], [4.76, -9.523, 18.658], [7.44, -8.583, 18.707], [2.666, -7.678, 18.7], [4.255, -3.676, 20.92], [3.724, -6.434, 20.92], [6.378, -5.514, 20.92], [9.032, -4.595, 20.92], [3.193, -9.192, 20.92], [5.847, -8.273, 20.92], [8.502, -7.353, 20.92], [7.44, -4.288, 23.186], [6.909, -7.047, 23.186], [9.563, -6.127, 23.186], [4.786, -5.208, 23.186], [6.378, -9.805, 23.186], [1.601, -8.886, 23.186], [4.255, -7.966, 23.186]]}, "work_of_adhesion_is_capped": "The calculated work to part is larger than the metal's own work of cohesion, so the work of adhesion is the latter. The work to part is the interface's, and a margin of under about 0.1 J/m² doesn't settle which would break first.", "notes_on_the_results": {"warnings": ["By PET-MAD's energies of known phases, these two would react, by 0.64 eV an atom. This is their contact before any new phase has grown."]}, "run_times": ["search of a film's placings with PET-MAD (60 atoms): 51 s on 16 vCPUs (AMD EPYC).", "r²SCAN+rVV10 relaxation of a slab, 5 runs (28 to 60 atoms): 49 to 266 s each on 16 vCPUs (AMD EPYC, Intel Xeon)."]}